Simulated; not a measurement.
{"formula": "InSbO4", "space_group": "Cmmm", "property": "refractive index and optical absorption", "method": {"name": "r²SCAN by independent particles, moved to HSE06's gap, without excitons, local fields, phonons or spin–orbit coupling", "program": "dft", "known_error": "In our tests on 54 crystals with direct gaps over 1.2 eV, it missed the refractive index measured below the gap by 3% on average, while Abbe numbers were about a quarter too high, and absorption near the edge was often only half the measured."}, "notes": ["If p, d or f levels of Sb form a band edge, spin–orbit coupling mixes them, which can brighten a weak or forbidden transition, though not one that parity forbids, and can shrink the spread between polarisations.", "The onsets share the error of HSE06's gap. In our tests on 31 oxides and halides of Zn, Cd, Ga, In, Ge, Sn or Sb, HSE06's gap was nearly always narrower than the measured one, by 0.55 eV on average.", "The remaining notes are on the crystal's structure and ground state.", "The gap of an oxide of Zn, Cd, In or tetravalent Sn in r²SCAN is often half the real one."], "values": {"refractive_index_at_long_wavelengths": 1.95, "electronic_permittivity": 3.81, "refractive_index_at_589_nm": 2.0, "refractive_index_at_589_nm_by_polarisation": {"along a": 2.0, "along b": 1.95, "along c": 2.05}, "birefringence_at_long_wavelengths": 0.107, "birefringence_at_589_nm": 0.101, "abbe_number": null, "onset_of_direct_absorption_at_1_per_μm_eV": 3.26, "onset_above_band_gap_eV": 0.77, "onset_of_direct_absorption_at_10_per_μm_eV": 4.31, "direct_absorption_at_589_nm_per_μm": 0, "efficiency_of_an_ideal_solar_cell_0.5_μm_thick_by_direct_absorption_percent": 2.1}, "structure": {"cell": {"a": 6.657, "b": 6.964, "c": 3.187}, "sites": [["In", "2a", 0, 0, 0], ["Sb", "2c", 0.5, 0, 0.5], ["O", "4h", 0.2083, 0, 0.5], ["O", "4i", 0, 0.3173, 0]], "relaxed_in": "r²SCAN", "starting_structure": "a calculated one from the Open Quantum Materials Database"}, "ground_state": {"method": "r²SCAN", "program": "dft", "energy_above_hull_meV_per_atom": 24, "magnetic_order": "none"}, "notes_on_the_results": {"notes": ["Every transition is moved up by 1.07 eV, which makes the least direct gap 2.49 eV, as in HSE06. That is also its band gap.", "The transition across r²SCAN's least direct gap, at Γ, is forbidden or nearly so: its Kane energy 2|p|²/m is under 0.01 eV. The first transition at that point whose mean Kane energy is 1 eV or more lies 0.74 eV higher.", "Direct absorption that is under 1 per μm, but can still matter in a thick piece, begins at the least direct gap of 2.49 eV.", "Some polarisation reaches 1 per μm at 3.23 eV, and at 3.69 eV all of them do, a spread of 0.46 eV. By axis, it is first reached at 3.34 eV along a, 3.23 eV along b and 3.69 eV along c.", "Up to 9 eV, the mean ε₂, smoothed by 0.1 eV, has a peak of 1.4 at 5.7 eV.", "The mean index rises by 0.0415 from 656 to 486 nm, for an Abbe number of 24.1, which doesn't count, since the crystal absorbs at or near those wavelengths.", "Sunlight (AM1.5G) offers 6.3 mA/cm² above the band gap of 2.49 eV, of which a film 500 nm thick on a mirror, with no reflection at its front, absorbs 1.1. With only the radiative loss of a perfect absorber with that gap, a film's efficiency would be 2.1%.", "The remaining notes are on the crystal's structure and ground state.", "The crystal lies 24 meV per atom above another structure of this formula, one from Alexandria in space group P2_1/c."]}, "run_times": {"this_property": ["HSE06 single point with band energies (6 atoms, 216 k-points, bands at 2 k-points): 12 s on 16 vCPUs (AMD EPYC).", "r²SCAN single point with independent-particle optics (6 atoms, 216 k-points, 44 bands, k·p interpolation between the k-points): 20 s on 4 vCPUs (AMD EPYC).", "r²SCAN single point with independent-particle optics (6 atoms, 216 k-points, 1 k-point for the optics, 9 empty bands): 6 s on 4 vCPUs (AMD EPYC).", "Together these used 4.9 vCPU-minutes."]}}